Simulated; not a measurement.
{"formula": "LiTlCaO3", "space_group": "P2_1/m", "property": "effective masses", "method": {"name": "r²SCAN without spin–orbit coupling or phonons, as the bare bands' conductivity masses, averaged over each edge's carriers at 300 K", "program": "The DFT code and BoltzTraP2 26.3.1", "known_error": "In our tests against HSE06 with spin–orbit coupling, r²SCAN's mean masses were 8% off for the electrons of 12 semiconductors and 13% off for the holes of nine, which were mostly too light."}, "notes": ["A carrier's mass is the harmonic mean over directions.", "The distance to the next band is the least at one k-point, among the states within 0.1 eV of the edge.", "Coordinates of k are in the reciprocal axes of the conventional cell.", "The remaining notes are on the crystal's structure and ground state.", "The gap in r²SCAN is typically 20 to 30% too narrow, by our tests."], "structure": {"cell": {"a": 6.882, "b": 3.317, "c": 6.861, "beta": 101.34}, "sites": [["Li", "2e", 0.0874, 0.25, 0.0895], ["Tl", "2e", 0.6851, 0.25, 0.6584], ["Ca", "2e", 0.7106, 0.25, 0.1711], ["O", "2e", 0.3472, 0.25, 0.584], ["O", "2e", 0.3608, 0.25, 0.1054], ["O", "2e", 0.9973, 0.25, 0.8132]], "relaxed_in": "r²SCAN", "starting_structure": "a calculated one from the Alexandria database"}, "values": {"electron_mass_mₑ": 0.37, "electron_masses_by_direction_mₑ": {"at 19° from the normal to the ab plane": 0.32, "along b": 0.39, "at 19° from a": 0.42}, "electron_density_of_states_mass_mₑ": 0.36, "effective_density_of_conduction_states_at_300_K_per_cm3": 5.4e+18, "conduction_bottom_at": "Γ", "distance_to_the_next_conduction_band_eV": 1.8, "hole_mass_mₑ": 2.2, "hole_masses_by_direction_mₑ": {"along [101]": 1.2, "along b": 3.2, "along [10−1]": 4.0}, "hole_density_of_states_mass_mₑ": 2.9, "effective_density_of_valence_states_at_300_K_per_cm3": 1.2e+20, "valence_top_at": "zone-boundary point k = (0.5, 0, −0.5)", "distance_to_the_next_valence_band_eV": 0.11}, "ground_state": {"method": "r²SCAN", "program": "dft", "energy_above_hull_meV_per_atom": 79, "magnetic_order": "none"}, "run_times": {"this_property": ["r²SCAN single point with band energies (12 atoms, 72 k-points, bands at 99 k-points): 24 s on 4 vCPUs (Intel Xeon).", "r²SCAN single point with band energies, 4 runs (12 atoms, 72 k-points): from 10 s (bands at 320 k-points) to 34 s (bands at 259 k-points) on 16 vCPUs (Intel Xeon), summing to 69 s.", "BoltzTraP2, band interpolation and Boltzmann transport (12 atoms, 4 bands, 613 irreducible k-points): 10 s on 4 vCPUs (AMD EPYC).", "Together these used 21 vCPU-minutes."]}}